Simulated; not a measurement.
{"property": "formation energy and charge levels of a defect in a 2D semiconductor or insulator", "host": "monolayer InSe (GaSe type)", "formula": "InSe", "defect": "the atoms of NH₂ on a site of Se", "symbol": "NH₂_Se", "series": ["Groups on a site of Se, in monolayer InSe, with what is put in changing", "Monolayers with NH₂ on the site of an anion, with the host changing"], "method": "Plane-wave PAW DFT in our DFT code, on a free-standing monolayer that repeats only in its plane, with no symmetry and no vibrations. r²SCAN+rVV10 made 83 rough relaxations in a cell of 36 sites at one k-point, from different sites, remade bonds, random moves and net spins, and from the lowest neutral shapes among 120 relaxations in a learned potential. The search had no starts from the learned potential PET-MAD. In 3,051 other cases its starts gave a neutral form over 0.1 eV (4% of a typical gap) below the other first starts' in 1.0%, and such a form of another defect in 2.4%. That test covered only neutral states. r²SCAN+rVV10 relaxed the lowest few at each charge in the main cell of 144 sites at Γ, and HSE06, which has no dispersion here, relaxed the lowest few of those, and each charge's shape at the next. r²SCAN+rVV10 also tried HSE06's lowest. rev-vdW-DF2 relaxed only r²SCAN+rVV10's lowest, or failing that HSE06's. Each of these three functionals has its own lattice, which is held. Forces were brought under 0.025 eV/Å. The charges from −2 to +2 were tried. The screened hybrid is a single point on HSE06's structure. It is r²SCAN with a share of exact exchange that follows the sheet's calculated screening, from 14% at short range to 100% at long range. Spin–orbit coupling is only in the values that name it, which are single points with any moment along the normal. Each listed charge's lowest state in the main cell was tested by our DFT code's search for lower electronic states. A charged cell is corrected to a lone defect by our own form of the dielectric-slab correction (after Komsa and others, Phys. Rev. X 4, 031044), with r²SCAN+rVV10's static polarisabilities and the far atoms' potentials.", "lab_check_and_known_error": "This kind missed its lab check for levels, sites and ionisation energies, and passed it for the type of doping. The levels were measured by tunnelling in Mo and W dichalcogenides on substrates, while these sheets are free, and are themselves uncertain by 0.1 to 0.35 eV. With spin–orbit shifts added, HSE06's one-electron levels missed 21 measured depths by 0.30 eV on average (14% of the gap, against a mark of 10%), mostly by being shallower, and ordered 87% of clearly different pairs rightly. Its charge transition levels missed 12 by 0.29 eV (15%), the screened hybrid's by 0.27 (14%), and both ordered only 55% rightly. HSE06 had the measured type of doping in 24 of 26 cases, and the site, shape or spin in 10 of 14, some of them measured on thicker crystals, and two hosts' ionisation energies missed by 3% on average. Before doubtful measurements were set aside those were 25 of 29, 10 of 15 and, for three hosts, 6%. No formation energy was checked against a measurement. In r²SCAN+rVV10, and mostly in Mo and W dichalcogenides, a cell about twice as large moved formation energies and levels by 0.02 eV on average (under 1% of the mean energy or gap), though a shallow carrier's can move by 0.2. In that functional VASP repeated 49 formation energies to 0.02 eV on average (0.7% of their mean size), and 99 levels to under 0.01 eV (0.3% of the gap). In 59 cases from across this kind, a search with three times the starts found an HSE06 state that was over 0.1 eV lower (4% of a typical gap) at 10 of 195 charges, by up to 0.85 eV, though at none in a Mo or W dichalcogenide.", "definitions": "A defect counts as named while its guests stay near their sites and no other atom leaves its own by most of a bond. Other defects of the same atoms, such as swaps, weren't searched in full. Charge transition levels are thermodynamic, between the lowest shapes and spins found at each charge, and include the weakly screened energy of charging a sheet in vacuum. Of the band gaps, only the screened hybrid's and G₀W₀'s have that energy too, so a level just beyond another method's edge (a negative depth) can be inside a free sheet's gap. The screened hybrid's depths can be a few tenths of an eV too large, as its gap is mostly wider than G₀W₀'s and lacks spin–orbit coupling. A substrate or a dielectric would narrow the gap, and make donors and acceptors shallower. A carrier spreads over the cell if its mean weight on the outer half of the atoms is over 60% of that on all. A charge that is only such a carrier isn't counted, and a method that doesn't hold a charge has no value for its levels. A defect that is positive at mid-gap acts as a donor, and one that is negative as an acceptor, while a neutral one may still be a deep trap. There two charges are given where a level lies within 0.1 eV, and a neutral defect's spread carrier counts as given up. The screening length is 2π times the in-plane polarisability. One-electron levels are Kohn–Sham eigenvalues above that method's valence band, aligned by the far atoms with no charge correction. They're among the ten bands on either side of the last filled one, less those that spread over the cell. Without spin or spin–orbit coupling each holds two electrons. HSE06's solid reservoirs have r²SCAN+rVV10's cells, which are scaled to its own minimum unless they hold layers, chains or molecules. In a limit that is rich in one of the host's elements, the monolayer sets the other's, and no further compound is considered. A method in which the monolayer is unstable against its elements has no such limits. Heights count from the bent sheet, and nearest atoms are in Å from the defect's middle, with z along the normal. Moments are Hirshfeld's. A small v is a vacancy.", "notes": ["At the charge +2, r²SCAN+rVV10 didn't hold a further hole at the defect.", "At the charge -2, r²SCAN+rVV10 didn't hold a further electron at the defect."], "host_values": {"lattice_constants_Å": {"HSE06": [4.039], "r²SCAN+rVV10": [4.007], "rev-vdW-DF2": [4.049]}, "bonds_in_HSE06_Å": {"In–Se": [2.65], "In–In": [2.8]}, "band_gap_eV": {"HSE06": 2.27, "screened hybrid": 3.18, "r²SCAN+rVV10": 2.07, "rev-vdW-DF2": 1.46, "r²SCAN+rVV10 with spin–orbit coupling": 2.05, "G₀W₀ from r²SCAN, on HSE06's structure": 3.02}, "valence_band_from_the_vacuum_eV": {"HSE06": -6.43, "screened hybrid": -6.95, "r²SCAN+rVV10": -6.27, "rev-vdW-DF2": -6.16, "r²SCAN+rVV10 with spin–orbit coupling": -6.24}, "static_screening_length_in_r²SCAN+rVV10_Å": 40.1, "carriers_trapped_by_the_perfect_sheet": {"about": "In the same cells and methods, the sheet with no defect was searched for a pair of holes or of electrons that traps itself, from joined atoms and broken bonds, and in HSE06 for a single carrier, from a few distortions. A positive depth means that they are lower trapped than in the band, and a negative one that the state is metastable. No barrier to trapping was calculated, and none of this was checked against a measurement.", "states": [{"carriers": "a hole", "structure_in_HSE06": "No bond is made or broken. The largest moment is 0.09 μB, on Se.", "transition": "(+1/0)", "above_the_valence_band_eV": {"HSE06": -0.24, "screened hybrid": 0.2}}, {"carriers": "two holes", "structure_in_HSE06": "One In lies 1.09 Å outwards from a site of In, with 3 Se at 2.52 Å. One In lies 1.09 Å outwards from a site of In, with 3 Se at 2.52 Å. Those two sites are 2.80 Å apart, one above the other.", "transition": "(+2/0)", "above_the_valence_band_eV": {"HSE06": -0.41, "screened hybrid": -0.05, "r²SCAN+rVV10": -0.74}}]}, "formation_energy_eV_per_formula_unit": {"HSE06": -1.29, "r²SCAN+rVV10": -1.2, "rev-vdW-DF2": -0.89}}, "formation_energy_when_neutral_eV": {"from N₂ gas, H₂ gas and solid Se (P3_121)": {"HSE06": 1.36, "r²SCAN+rVV10": 1.15, "rev-vdW-DF2": 1.05}, "on the two limits": "They are lower bounds, since a guest's own compounds with the host's elements may form first, which can raise them by several eV.", "In-rich, with N from N₂ gas and H from H₂ gas": {"HSE06": 0.07, "r²SCAN+rVV10": -0.05, "rev-vdW-DF2": 0.16}, "Se-rich, with N from N₂ gas and H from H₂ gas": {"HSE06": 1.36, "r²SCAN+rVV10": 1.15, "rev-vdW-DF2": 1.05}}, "charge_with_the_Fermi_level_at_mid_gap": {"HSE06": "+1", "screened hybrid": "+1", "r²SCAN+rVV10": "+1 or 0", "rev-vdW-DF2": "+1"}, "charges_stable_within_the_gap": {"HSE06": [1, 0, -1], "screened hybrid": [1, 0, -1]}, "charge_transition_levels": [{"transition": "(+1/0)", "from_the_vacuum_eV": {"HSE06": -5.08, "screened hybrid": -5.21, "r²SCAN+rVV10": -5.17, "rev-vdW-DF2": -5.25, "r²SCAN+rVV10 with spin–orbit coupling": -5.17}, "above_the_valence_band_eV": {"HSE06": 1.35, "screened hybrid": 1.73, "r²SCAN+rVV10": 1.1, "rev-vdW-DF2": 0.91, "r²SCAN+rVV10 with spin–orbit coupling": 1.07}, "below_the_conduction_band_eV": {"HSE06": 0.92, "screened hybrid": 1.44, "r²SCAN+rVV10": 0.98, "rev-vdW-DF2": 0.55, "r²SCAN+rVV10 with spin–orbit coupling": 0.98}}, {"transition": "(0/-1)", "from_the_vacuum_eV": {"HSE06": -4.46, "screened hybrid": -4.5, "r²SCAN+rVV10": -4.52, "rev-vdW-DF2": -4.69, "r²SCAN+rVV10 with spin–orbit coupling": -4.52}, "above_the_valence_band_eV": {"HSE06": 1.97, "screened hybrid": 2.44, "r²SCAN+rVV10": 1.75, "rev-vdW-DF2": 1.47, "r²SCAN+rVV10 with spin–orbit coupling": 1.72}, "below_the_conduction_band_eV": {"HSE06": 0.29, "screened hybrid": 0.73, "r²SCAN+rVV10": 0.32, "rev-vdW-DF2": 0.0, "r²SCAN+rVV10 with spin–orbit coupling": 0.32}}], "agreement_of_the_methods": "HSE06, r²SCAN+rVV10 and rev-vdW-DF2 agree on the sign of the formation energy from the elements, and span 0.31 eV, or 23% of the largest. HSE06, screened hybrid, r²SCAN+rVV10 and rev-vdW-DF2 agree on its charge at mid-gap, though a level lies close to there. From the vacuum, the 4 functionals' (+1/0) levels span 0.17 eV, or 7% of HSE06's gap. From the vacuum, the 4 functionals' (0/-1) levels span 0.23 eV, or 10% of HSE06's gap.", "states": [{"charge": 1, "method": "HSE06", "net_spin_μB": 0, "structure": "One N lies 0.23 Å inwards and 0.61 Å sideways from a site of Se, with 2 H at 1.02 Å and 2 In at 2.24 Å. From it, that site's other neighbours are 1 In at 3.77 Å. One H lies 0.05 Å outwards and 0.37 Å sideways from a site of Se, with 1 N at 1.02 Å. One H lies 0.66 Å outwards and 1.09 Å sideways from a site of Se, with 1 N at 1.02 Å.", "Bader_charges_e": ["N -1.26", "H +0.35", "H +0.39"], "one_electron_levels_in_the_gap_eV": {"HSE06": ["2.03: empty, 61% on In, 28% on Se, 9% on H"], "r²SCAN+rVV10 with spin–orbit coupling": ["1.65 (×2): empty"]}, "charge_correction_eV": 0.69, "nearest_atoms": ["N 0.14 -0.08 2.36", "H -0.71 0.41 2.62", "H 0.56 -0.33 3.26", "In -0.28 -2.05 1.38", "In 1.64 1.27 1.38", "In -2.90 1.67 0.99", "Se 1.68 -3.29 2.64", "Se 3.69 0.19 2.64", "Se -2.43 3.67 2.58", "Se -4.39 0.27 2.58", "Se 1.57 3.61 2.62", "Se -2.35 -3.17 2.62", "In 3.72 -2.15 1.38"]}, {"charge": 0, "method": "HSE06", "net_spin_μB": 1, "structure": "One N lies 0.07 Å inwards and 0.80 Å sideways from a site of Se, with 2 H at 1.02 Å and 2 In at 2.22 Å. From it, that site's other neighbours are 1 In at 3.45 Å. One H lies 0.27 Å outwards and 0.16 Å sideways from a site of Se, with 1 N at 1.02 Å. One H lies 0.76 Å outwards and 1.38 Å sideways from a site of Se, with 1 N at 1.02 Å.", "largest_moments_μB": ["In 0.38", "In 0.11", "Se 0.06", "Se 0.06"], "Bader_charges_e": ["N -1.28", "H +0.36", "H +0.38"], "one_electron_levels_in_the_gap_eV": {"HSE06": ["1.18: up, filled, 56% on In, 31% on Se, 11% on H", "0.00: down, filled, 66% on Se, 34% on In", "2.10: down, empty, 50% on In, 42% on Se, 6% on H"], "r²SCAN+rVV10 with spin–orbit coupling": ["1.05: filled", "1.76: empty"]}, "nearest_atoms": ["N 0.11 -0.06 2.57", "H -0.72 0.42 2.90", "H 0.62 -0.36 3.41", "In -0.47 -1.89 1.45", "In 1.40 1.36 1.45", "In -2.64 1.53 1.22", "Se 1.50 -3.20 2.65", "Se 3.52 0.31 2.65", "In 3.52 -2.03 1.41", "Se -4.62 0.39 2.60", "Se -2.65 3.81 2.60", "Se 1.37 3.74 2.65", "Se -2.55 -3.05 2.65"], "next_states_found": [{"higher_by_eV": {"HSE06": 0.15}, "net_spin_μB": 1, "structure": "One In lies 0.45 Å inwards and 1.00 Å sideways from a site of In, with 2 Se at 2.66 Å and 3 In at 2.77 and 3.31 (×2) Å. One N lies 0.35 Å inwards and 0.50 Å sideways from a site of Se, with 2 H at 1.02 Å and 2 In at 2.23 Å. One H lies 0.31 Å inwards and 0.52 Å sideways from a site of Se, with 1 N at 1.02 Å. One H lies 0.62 Å outwards and 0.80 Å sideways from a site of Se, with 1 N at 1.02 Å. Those two sites are 2.65 Å apart."}]}, {"charge": -1, "method": "HSE06", "net_spin_μB": 0, "structure": "One N lies 0.15 Å outwards and 0.97 Å sideways from a site of Se, with 2 H at 1.02 Å and 2 In at 2.20 and 2.24 Å. From it, that site's other neighbours are 1 In at 3.40 Å. One H lies 0.68 Å outwards and 0.32 Å sideways from a site of Se, with 1 N at 1.01 Å. One H lies 0.83 Å beyond the sheet's outer plane of atoms, leaning from its nearest atom, with 1 N at 1.02 Å. Of the host's atoms, these have drawn together: In–In from 4.04 to 3.07 Å.", "Bader_charges_e": ["N -1.27", "H +0.37", "H +0.38"], "one_electron_levels_in_the_gap_eV": {"HSE06": ["0.06: filled, 66% on Se, 34% on In", "0.14: filled, 65% on Se, 35% on In", "1.14: filled, 57% on In, 36% on Se, 5% on H"], "r²SCAN+rVV10 with spin–orbit coupling": ["0.06 (×2): filled", "0.14 (×2): filled", "1.09 (×2): filled"]}, "charge_correction_eV": 0.65, "nearest_atoms": ["N 0.05 0.00 2.83", "H -0.76 0.35 3.35", "H 0.71 -0.35 3.52", "In 0.74 1.69 1.54", "In -0.55 -1.67 1.54", "In -2.32 1.92 1.33", "Se 1.45 -2.99 2.67", "Se 3.27 0.68 2.62", "In 3.40 -1.66 1.45", "Se -2.66 -2.81 2.68", "Se -4.51 0.75 2.55", "Se 1.23 4.10 2.69"], "next_states_found": [{"higher_by_eV": {"HSE06": 0.03}, "net_spin_μB": 0, "structure": "One N lies 0.15 Å outwards and 0.99 Å sideways from a site of Se, with 2 H at 1.02 Å and 2 In at 2.22 Å. From it, that site's other neighbours are 1 In at 3.31 Å. One H lies 0.63 Å outwards and 0.09 Å sideways from a site of Se, with 1 N at 1.02 Å. One H lies 0.85 Å beyond the sheet's outer plane of atoms, leaning from its nearest atom, with 1 N at 1.02 Å."}]}], "lowest_neutral_shapes_of_the_search": [{"method": "r²SCAN+rVV10, roughly, in the small cell", "above_the_lowest_eV": 0.0, "net_spin_μB": 1, "structure": "One N lies 0.79 Å sideways from a site of Se, with 2 H at 1.02 Å and 2 In at 2.24 Å. From it, that site's other neighbours are 1 In at 3.38 Å. One H lies 0.35 Å outwards and 0.16 Å sideways from a site of Se, with 1 N at 1.02 Å. One H lies 0.78 Å beyond the sheet's outer plane of atoms, leaning from its nearest atom, with 1 N at 1.02 Å."}, {"method": "r²SCAN+rVV10, roughly, in the small cell", "above_the_lowest_eV": 0.16, "net_spin_μB": 1, "structure": "One In lies 0.42 Å inwards and 0.98 Å sideways from a site of In, with 2 Se at 2.66 Å and 3 In at 2.75, 3.28 and 3.30 Å. One N lies 0.36 Å inwards and 0.41 Å sideways from a site of Se, with 2 H at 1.02 Å and 2 In at 2.24 Å. One H lies 0.32 Å inwards and 0.61 Å sideways from a site of Se, with 1 N at 1.02 Å. One H lies 0.62 Å outwards and 0.70 Å sideways from a site of Se, with 1 N at 1.02 Å. Those two sites are 2.64 Å apart."}, {"method": "r²SCAN+rVV10, roughly, in the small cell", "above_the_lowest_eV": 1.01, "net_spin_μB": 1, "structure": "One N lies 0.58 Å inwards from a site of Se, with 1 H at 1.02 Å and 3 In at 2.21 (×2) and 2.22 Å. One H lies 0.44 Å outwards and 0.05 Å sideways from a site of Se, with 1 N at 1.02 Å. One H lies 0.11 Å from the sheet's middle plane, leaning from its nearest atom, with 1 In at 2.02 Å."}, {"method": "r²SCAN+rVV10, roughly, in the small cell", "above_the_lowest_eV": 1.16, "net_spin_μB": 1, "structure": "One N lies 0.62 Å inwards and 0.10 Å sideways from a site of Se, with 1 H at 1.02 Å and 3 In at 2.21 (×2) and 2.22 Å. One H lies 1.16 Å beyond the sheet's outer plane of atoms, leaning from its nearest atom, with 1 Se at 1.51 Å. One H lies 0.41 Å outwards and 0.12 Å sideways from a site of Se, with 1 N at 1.02 Å. Of the host's atoms, these have drawn apart: In–Se from 2.64 to 3.20 Å."}], "run_times": ["r²SCAN+rVV10 single point in our DFT code (36 atoms): 12 s on 4 vCPUs (AMD EPYC).", "r²SCAN+rVV10 rough relaxations of the search, up to eight in turn, in our DFT code, 16 runs (38 atoms): 45 to 1,997 s each on 4 vCPUs (AMD EPYC 9755).", "relaxations with a learned potential, and not DFT (38 atoms): 5 s on one shared H100.", "r²SCAN+rVV10 single point in our DFT code, 4 runs (144 to 146 atoms): 93 to 235 s each on 16 vCPUs (AMD EPYC, AMD EPYC 9755).", "r²SCAN+rVV10 relaxation in our DFT code, in which at least one calculation stopped for want of memory, 6 runs (146 atoms): 201 to 284 s each on 16 vCPUs (AMD EPYC 9755).", "r²SCAN+rVV10 relaxation in our DFT code, 6 runs (146 atoms): 22 to 38 s each on one H100.", "r²SCAN+rVV10 relaxation in our DFT code, 4 runs (146 atoms): 407 to 497 s each on 16 vCPUs (AMD EPYC 9755).", "HSE06 single point in our DFT code (144 atoms): 19 s on one H100.", "HSE06 relaxation in our DFT code, 9 runs (146 atoms): 23 to 45 s each on one H100.", "HSE06 search for a lower electronic state in our DFT code, 4 runs (146 atoms): 78 to 95 s each on one H100.", "r²SCAN+rVV10 search for a lower electronic state in our DFT code, in which at least one calculation stopped for want of memory, 4 runs (146 atoms): 195 to 470 s each on 16 vCPUs (AMD EPYC 9755, Intel Xeon 6975P-C).", "r²SCAN+rVV10 search for a lower electronic state in our DFT code, 4 runs (146 atoms): 19 to 23 s each on one H100.", "screened hybrid single point in our DFT code (144 atoms): 60 s on one H200.", "screened hybrid single point with a search for a lower electronic state in our DFT code, 3 runs (146 atoms): 96 to 226 s each on one H100.", "rev-vdW-DF2 single point in our DFT code (144 atoms): 96 s on 16 vCPUs (AMD EPYC).", "rev-vdW-DF2 relaxation with a search for a lower electronic state in our DFT code, 3 runs (146 atoms): 424 to 1,453 s each on 16 vCPUs (AMD EPYC 9755).", "r²SCAN+rVV10 spin–orbit single point in our DFT code (144 atoms): 19 s on one H200.", "r²SCAN+rVV10 spin–orbit single point with a search for a lower electronic state in our DFT code, 3 runs (146 atoms): 20 to 70 s each on one H100.", "r²SCAN+rVV10 single point in our DFT code, in which at least one calculation stopped for want of memory (146 atoms): 292 s on 16 vCPUs (AMD EPYC 9755).", "r²SCAN+rVV10 single point in our DFT code (146 atoms): 16 s on one H100."]}